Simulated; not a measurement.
{"formula": "Nd3NbO7", "space_group": "Pnma", "property": "refractive index and optical absorption", "method": {"name": "r²SCAN by independent particles, moved to HSE06's gap, without excitons, local fields, phonons or spin–orbit coupling", "program": "our DFT code", "known_error": "We have no test with 4f electrons held in the core, and in our tests on 54 other crystals with direct gaps over 1.2 eV, it missed the refractive index measured below the gap by 3% on average."}, "notes": ["The 4f electrons of Nd are held in the core, so every transition from or to them is missing, and the real crystal can absorb light below these onsets.", "The onsets share the error of HSE06's gap. In our tests on 35 oxides of early transition metals to which it gave over 4 eV, HSE06's gap was always wider than the measured one, mostly an edge of absorption, by 1.0 eV on average.", "The remaining notes are on the crystal's structure and ground state.", "Nd is calculated as trivalent, with its 4f electrons held in the core, so their moment and levels are left out. Its PAW file is pslibrary's, regenerated with an added f projector that was set by agreement with VASP.", "The gap in r²SCAN is usually too narrow, but the 4f levels that are left out, above all Pr's and Tb's, can really lie inside a wide gap, and make the real one narrower still."], "values": {"refractive_index_at_long_wavelengths": 2.07, "electronic_permittivity": 4.28, "refractive_index_at_589_nm": 2.12, "refractive_index_at_589_nm_by_polarisation": {"along a": 2.09, "along b": 2.15, "along c": 2.11}, "birefringence_at_long_wavelengths": 0.058, "birefringence_at_589_nm": 0.065, "abbe_number": 32, "onset_of_direct_absorption_at_1_per_μm_eV": 4.75, "onset_above_band_gap_eV": 0.27, "onset_of_direct_absorption_at_10_per_μm_eV": 5.22, "direct_absorption_at_589_nm_per_μm": 0, "efficiency_of_an_ideal_solar_cell_0.5_μm_thick_by_direct_absorption_percent": 0.0}, "structure": {"cell": {"a": 7.61, "b": 10.947, "c": 7.678}, "sites": [["Nd", "4c", 0.0125, 0.25, 0.2069], ["Nd", "8d", 0.2497, 0.5246, 0.046], ["Nb", "4c", 0.0038, 0.25, 0.7468], ["O", "4c", 0.2465, 0.25, 0.671], ["O", "8d", 0.0365, 0.1275, 0.9474], ["O", "8d", 0.0435, 0.615, 0.4064], ["O", "8d", 0.2438, 0.6176, 0.7723]], "relaxed_in": "r²SCAN", "starting_structure": "a calculated one from the Materials Project"}, "ground_state": {"method": "r²SCAN", "program": "our DFT code", "energy_above_hull_meV_per_atom": 0, "magnetic_order_without_4f_moments": "none"}, "notes_on_the_results": {"notes": ["Every transition is moved up by 1.03 eV, which makes the least direct gap 4.48 eV, as in HSE06. That is also its band gap.", "The transition across r²SCAN's least direct gap, at Γ, is weak: its Kane energy 2|p|²/m is 0.01 eV, as a mean over polarisations (0.00 along a, 0.00 along b and 0.04 along c). The first transition at that point whose mean Kane energy is 1 eV or more lies 0.79 eV higher.", "Some polarisation reaches 1 per μm at 4.71 eV, and at 4.82 eV all of them do, a spread of 0.11 eV. By axis, it is first reached at 4.82 eV along a, 4.78 eV along b and 4.71 eV along c.", "Up to 11 eV, the mean ε₂, smoothed by 0.1 eV, has peaks of 4.2 at 6.3 eV and 6.9 at 10.2 eV."]}, "run_times": {"this_property": ["Our DFT code, HSE06 single point with band energies (44 atoms, 8 k-points, bands at 5 k-points): 6.5 min on 16 vCPUs (AMD EPYC).", "Our DFT code, r²SCAN single point with independent-particle optics, 2 runs (44 atoms, 36 k-points): 33 s (1 k-point for the optics, 150 empty bands) and 19 min (215 empty bands, k·p interpolation between the k-points) on 16 vCPUs (AMD EPYC).", "Together these used 7.0 vCPU-hours."]}}